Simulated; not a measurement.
{"material": "amorphous Si₄₆Al₃₁Mg₂₃ oxide", "nominal_atomic_percent": {"Al": 11.85, "Mg": 8.8, "O": 61.76, "Si": 17.59}, "how_its_cells_were_made": "The learned potential PET-MAD-S 1.6 cooled 6 melts of about 102 atoms (starting temperature 3800 to 4300 K) at 83 to 95 K/ps, with its pressure corrected to DFT's, to 45% of their starting temperature, and then to 300 K in a few ps. VASP, in r²SCAN+rVV10 without spin, then relaxed each glass's atoms and volume at 0 K. Springs kept the hot anions from pairing. So fast a quench leaves more disorder than a real glass has, and the composition may really crystallise or unmix.", "cell": "Number 3 of 6. One cell's values scatter about the glass's.", "atoms_in_the_cell": {"Al": 12, "Mg": 9, "O": 63, "Si": 18}, "structure": {"method": "A learned potential's quench, last relaxed in r²SCAN+rVV10 by our DFT code.", "cubic_cell_side_angstrom": 10.767, "positions_angstrom": {"Al": [[2.24, 0.76, 5.86], [9.57, 9.45, 9.92], [5.88, 6.08, 9.86], [3.5, 7.41, 9.41], [5.39, 5.21, 2.58], [3.95, 4.47, 7.89], [1.03, 7.36, 0.02], [2.93, 4.0, 3.45], [8.22, 6.61, 5.21], [5.96, 0.06, 2.28], [6.65, 9.22, 6.26], [6.02, 8.61, 0.68]], "Mg": [[0.66, 5.96, 7.86], [1.44, 8.74, 7.76], [5.99, 2.53, 3.09], [10.21, 10.75, 5.44], [9.58, 3.81, 4.84], [0.58, 5.65, 2.98], [6.25, 3.05, 8.91], [7.99, 0.31, 8.15], [9.72, 3.31, 8.05]], "O": [[0.97, 7.63, 3.79], [6.65, 2.52, 5.27], [2.36, 4.75, 7.23], [9.61, 6.65, 7.77], [0.37, 9.99, 9.27], [2.55, 5.29, 2.31], [2.41, 2.55, 2.73], [2.5, 4.52, 10.49], [9.94, 6.25, 4.94], [8.69, 10.69, 10.75], [5.57, 8.83, 5.0], [5.05, 6.7, 3.34], [9.75, 7.4, 2.31], [7.57, 7.97, 0.83], [7.23, 6.7, 8.95], [7.75, 4.87, 5.44], [4.66, 3.93, 3.52], [0.15, 4.44, 9.13], [1.75, 4.55, 4.62], [10.5, 9.92, 3.01], [3.63, 10.66, 6.4], [3.39, 1.78, 0.32], [0.51, 5.78, 0.69], [0.53, 3.15, 0.67], [9.13, 1.71, 4.97], [7.46, 7.4, 3.87], [7.58, 7.7, 6.54], [1.58, 7.27, 9.1], [1.23, 7.31, 6.44], [6.07, 10.32, 0.42], [8.53, 9.08, 8.53], [7.7, 10.74, 6.16], [4.36, 5.88, 8.86], [6.87, 4.28, 2.23], [8.61, 5.63, 0.76], [0.03, 3.77, 6.41], [6.88, 1.5, 1.47], [4.51, 1.0, 2.56], [8.77, 3.09, 0.83], [5.74, 9.02, 2.44], [1.16, 0.58, 4.47], [4.79, 5.37, 0.9], [9.85, 1.32, 8.26], [1.1, 8.56, 1.27], [6.71, 4.41, 10.28], [0.99, 0.04, 6.98], [9.92, 7.83, 10.54], [7.79, 3.25, 7.55], [4.02, 0.39, 8.99], [5.48, 4.22, 7.0], [4.14, 2.96, 8.84], [1.97, 0.23, 1.93], [10.12, 4.07, 2.95], [6.85, 0.56, 3.76], [2.87, 7.04, 0.33], [5.84, 9.8, 7.68], [1.7, 1.63, 9.01], [6.98, 1.37, 9.46], [10.36, 1.53, 2.39], [3.42, 8.77, 8.24], [2.43, 2.46, 6.05], [5.15, 7.71, 10.29], [10.05, 8.86, 5.53]], "Si": [[7.61, 1.17, 5.02], [7.7, 4.31, 0.82], [8.93, 7.17, 0.93], [0.52, 0.64, 8.46], [3.17, 5.54, 0.83], [8.3, 7.47, 8.06], [0.86, 4.45, 10.56], [0.69, 0.47, 2.9], [7.25, 0.68, 0.12], [6.88, 3.8, 6.32], [4.26, 10.09, 7.78], [3.28, 1.72, 9.48], [1.62, 3.84, 6.08], [0.15, 7.55, 5.29], [0.22, 8.45, 2.58], [3.1, 1.4, 1.86], [10.13, 2.98, 1.76], [5.96, 7.96, 3.72]]}}, "density": {"method": "The volume that VASP's r²SCAN+rVV10 gave after the learned potential's quench.", "known_error": "It was 4% from the measured density (root mean square) in 45 oxide glasses and dense films.", "g_per_cm3": 2.73}, "thermal_conductivity": {"method": "Calculated by the harmonic theory of Allen and Feldman, in r²SCAN+rVV10 without spin, by our plane-wave PAW DFT code. That relaxed the cell's atoms again at its volume, to 0.003 eV/Å, and found its force constants by perturbation theory, at 500 eV and Γ. They were interpolated to 4×4×4 wavevectors, with the long-ranged forces of the Born charges. A mode's diffusivity sums its couplings to the others by the heat flux, and we gave that sum's delta function a Gaussian's standard deviation of 1.4 meV, which is four spacings of the lower half of the modes. The modes have Bose–Einstein statistics, and the structure is frozen at every temperature. Anharmonicity, the long free paths of sound waves, any electrons' heat and a film's interfaces are left out.", "known_error": "It usually reads low, and it failed its check on films. For about 55 bulk oxide glasses at room temperature, it gave a median 0.8 of the measured value, and 0.65 to 1.1 for eight in ten. About a quarter of those were measured as diffusivities, which we multiplied by our own heat capacities. For 19 oxide and nitride films the median was 0.8 too, but that range was 0.5 to 1.6, and it predicted the changes between one laboratory's films no better than assuming none. In–Zn and In–Ga–Zn oxides read 0.45 to 0.75, and no oxide of Hf or Zr could be checked. Other temperatures are nearly unchecked, and the cold values can be much lower still, as Si₃N₄'s was at 100 K.", "at_300_k_w_per_m_k": 1.09, "along_x_y_and_z_at_300_k_w_per_m_k": [1.03, 1.12, 1.13], "by_temperature_w_per_m_k": {"100 K": 0.501, "150 K": 0.732, "200 K": 0.894, "250 K": 1.01, "300 K": 1.09, "400 K": 1.2, "500 K": 1.27, "600 K": 1.31}}, "dielectric_response": {"method": "Perturbation theory in r²SCAN+rVV10 by our DFT code, on a shifted 2×2×2 mesh, with the ions' part from the harmonic modes at Γ. One soft mode can dominate that part in a cell.", "known_error": "These weren't themselves checked against measurements. In 356 oxide cells both constants were a median 2% above those of a method in VASP, whose static constant erred by about 25% against measured oxides. That one was 1.6 to 1.8 times too high for five of nine films with much La or Zr, and only 0.4 to 0.6 of the four highest measured constants, those of Nb₂O₅, SrTa₂O₆, LaLuO₃ and a bismuth borate.", "electronic_dielectric_constant": 2.5, "static_dielectric_constant": 6.8, "mean_born_charges_e": {"Al": 2.72, "Mg": 2.08, "O": -1.7, "Si": 3.1}}, "run_times": ["r²SCAN+rVV10 relaxation, perturbation theory with a field and Allen–Feldman sums in our DFT code (102 atoms): 425 s on 16 vCPUs (AMD EPYC)."]}